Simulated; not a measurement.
{"formula": "Ba5InGa2", "space_group": "I4/mcm", "property": "surface energy and work function", "of": {"face": "(1 0 1)", "termination": "half a plane of Ba, with Ba at 0.33 Å and Ga at 0.78 Å beneath it as cut"}, "method": {"name": "r²SCAN on a slab", "program": "dft"}, "notes": ["The cut leaves half of one plane on each side, and a face that ends in a whole plane can have very different values.", "The cut breaks 13.9 Ba–Ba (4.06 to 4.57 Å), 6.9 Ba–Ga (3.57 to 3.65 Å), 5.8 Ba–In (3.76 to 4.36 Å) and 1.2 Ga–Ga (2.48 Å) bonds per nm², for the two new faces together.", "The slab is bare and stoichiometric. A learned potential (PET-OMat) chose its cut and starting positions, from which r²SCAN relaxed it, with its middle held."], "caution": "Some of these results are doubtful; see the notes after them.", "values": {"surface_energy_J_per_m2": null, "work_function_eV": null}, "structure": {"cell": {"a": 8.832, "c": 17.444}, "sites": [["Ba", "4c", 0, 0, 0], ["Ba", "16l", 0.1823, 0.6823, 0.1405], ["In", "4a", 0, 0, 0.25], ["Ga", "8h", 0.4008, 0.9008, 0]], "relaxed_in": "r²SCAN", "starting_structure": "a calculated one from the Alexandria database", "slab": {"atoms": 64, "thickness_A": 15.8, "surface_cell": {"a": 10.73, "b": 16.46, "gamma": 102.1}}}, "ground_state": {"method": "r²SCAN", "program": "dft", "energy_above_hull_meV_per_atom": 16, "magnetic_order": "ferromagnetic"}, "notes_on_the_results": {"notes": ["More than 3.5 Å below the face, neighbouring atoms move 0.7 Å against each other as the slab relaxes, so it may no longer be a piece of this crystal. So its figures are unreliable, and none is given as a value.", "The remaining notes are on the crystal's structure and ground state.", "DFT often gives a metal weak moments that the real one lacks, so this one's may not be real."], "on_the_method": {"known_error": "None applies, since it gives no value."}}, "run_times": {"this_property": ["The learned potential PET-OMat, first guess at the structure, which DFT may not use (16 atoms): 9 s on 4 vCPUs (AMD EPYC).", "The learned potential PET-OMat, screening and relaxations of candidate slabs, 3 runs (at most 96 atoms): from 48 s (1 face) to 5.8 min (13 faces) on 16 vCPUs, summing to 7.7 min.", "r²SCAN relaxation in a fixed cell, 7 runs (spin-polarised, cell with vacuum): from 84 s (32 atoms, 25 k-points, 5 steps) to 20 min (64 atoms, 12 k-points, 10 steps) on 16 vCPUs, summing to 69 min.", "r²SCAN single point, 10 runs (spin-polarised): from 87 s (32 atoms, 49 k-points, cell with vacuum) to 18 min (32 atoms, 42 k-points, cell with vacuum) on 16 vCPUs, summing to 80 min.", "Together these used 42 vCPU-hours.", "These runs were for 6 cuts of its faces together."]}}